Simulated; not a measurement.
{"formula": "LiAg(NO3)2", "space_group": "C2/c", "property": "orbital make-up of the electronic states", "method": {"name": "r²SCAN, with Löwdin's projections of the states", "program": "our DFT code", "known_error": "In our tests on 61 crystals, our DFT code and VASP agreed within 0.05 eV on a centre and 1 point on a share nine times in ten, but another choice of orbitals often changes a share by 10 to 60% of itself, and typically moves a centre by 0.1 eV, or by 0.3 for an early metal's d and 0.7 for a metal's p."}, "notes": ["Our DFT code projects the states on free atoms' orbitals, made orthogonal by Löwdin's method, and our own script averages over energy, so counts and shares are approximate.", "A shell's centre is the mean energy of the middle 80% of its filled states, over all its element's atoms, and its marks are the means around their 10% and 90% points. Its count includes its share of the bonds, so a formally empty shell has one too.", "What a shell has below the lowest energy that is counted, as in the 2s bands of N, O and F, is left out, so its count can be short.", "Energies are from the valence-band top, and states are counted down to −12 eV. A shell may have gaps between its marks, so its centre is a mean and needn't be a level. Weight in a distant band can pull a mark far out, and the centre too.", "The shares of the highest filled and the lowest empty state are means over any states that are degenerate with them. Those within 0.3 eV can differ, since a flatter band nearby can outweigh that state.", "The rest of the states lies in shells that aren't named, such as most elements' outer s, or in no orbital, as between the atoms. Most metals' empty p shells aren't projected on, so their neighbours' counts and shares take in part of that weight.", "The remaining notes are on the crystal's structure and ground state.", "r²SCAN puts Cu's and Ag's filled d levels too high, so such a compound's gap is typically 0.8 to 1.5 eV too narrow, and can close."], "structure": {"cell": {"a": 8.199, "b": 9.785, "c": 5.987, "beta": 104.67}, "sites": [["Li", "4e", 0, 0.096, 0.25], ["Ag", "4e", 0, 0.6399, 0.25], ["N", "8f", 0.2505, 0.1365, 0.7414], ["O", "8f", 0.1193, 0.0827, 0.6172], ["O", "8f", 0.1396, 0.4367, 0.1327], ["O", "8f", 0.2309, 0.2359, 0.2567]], "relaxed_in": "r²SCAN", "starting_structure": "a calculated one from the Alexandria database"}, "values": {"filled_shells": {"Ag 4d": {"electrons_per_atom": 9.9, "centre_eV": -1.34, "lower_mark_eV": -3.2, "upper_mark_eV": -0.4}, "N 2p": {"electrons_per_atom": 1.8, "centre_eV": -8.83, "lower_mark_eV": -9.3, "upper_mark_eV": -8.1}, "O 2p": {"electrons_per_atom": 4.5, "centre_eV": -4.31, "lower_mark_eV": -9.4, "upper_mark_eV": -1.4}}, "shares_within_0.3_eV_of_the_valence_band_top_percent": {"Ag 4d": 56, "O 2p": 43, "N 2p": 1, "the rest": 1}, "shares_within_0.3_eV_of_the_conduction_band_bottom_percent": {"O 2p": 46, "N 2p": 36, "Ag 4d": 1, "the rest": 17}, "shares_of_the_highest_filled_state_percent": {"Ag 4d": 50, "O 2p": 48, "N 2p": 1, "the rest": 1}, "shares_of_the_lowest_empty_state_percent": {"O 2p": 45, "N 2p": 37, "Ag 4d": 1, "the rest": 17}}, "ground_state": {"method": "r²SCAN", "program": "our DFT code", "energy_above_hull_meV_per_atom": 35, "magnetic_order": "none"}, "run_times": {"this_property": ["Our DFT code, r²SCAN single point with density of states (20 atoms, 80 k-points, 810-point k-mesh for the density of states): 28 s on 16 vCPUs (Intel Xeon)."]}}